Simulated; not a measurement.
{"formula": "ThOTe", "space_group": "P4/nmm", "property": "relaxed structure and ground state", "method": {"name": "vdW-DF-cx", "program": "VASP 6.6.1", "in_general": "The crystal is relaxed with density functional theory in VASP, a plane-wave PAW code, using vdW-DF-cx, a nonlocal van der Waals functional, with spin. DFT starts from a learned potential's guess (PET-MAD or PET-OMat) where that lies near the starting structure, and from the starting structure too where the guess goes far. A few collinear magnetic orders are tried wherever a moment survives, and the relaxation keeps the starting symmetry unless such an order lowers it. All this is at 0 K, for perfectly ordered crystals, without zero-point energy, spin–orbit coupling or a Hubbard U. VASP gives the energies, forces and stresses, and our own optimiser moves the atoms and the cell, with the stress corrected for the finite cutoff.", "caveats": ["Spin–orbit coupling, which is left out, may narrow or close this gap. In our tests on 257 tellurides, pooled over methods from PBE and r²SCAN to hybrids and G₀W₀, it took 0.2 eV off the gap in the median, and up to 0.6."]}, "notes": ["Thorium has no stable isotope, so this crystal is radioactive."], "values": {"volume_Å3_per_atom": 21.24, "density_g_per_cm3": 9.79, "formation_energy_eV_per_atom": -2.72, "band_gap_eV": 0.11, "least_direct_gap_eV": 0.11, "magnetic_order": "none"}, "structure": {"origin_choice": 2, "cell": {"a": 4.118, "c": 7.515}, "sites": [["Th", "2c", 0.25, 0.25, 0.1697], ["O", "2a", 0.75, 0.25, 0], ["Te", "2c", 0.25, 0.25, 0.6334]], "relaxed_in": "vdW-DF-cx", "starting_structure": "a measured one from the Crystallography Open Database", "before_relaxation": {"space_group": "P4/nmm", "origin_choice": 2, "cell": {"a": 4.128, "c": 7.558}, "sites": [["Th", "2c", 0.25, 0.25, 0.1708], ["O", "2a", 0.75, 0.25, 0], ["Te", "2c", 0.25, 0.25, 0.6348]]}}, "measured": ["Measured at an unlisted temperature: a = 4.128 Å and c = 7.558 Å (Beck and Dausch, Zeitschrift für anorganische und allgemeine Chemie 571, 162, 1989; COD 1539644). The relaxed volume is 1.1% smaller. In the measured cell, the relaxed fractional coordinates put every atom within 0.02 Å of its measured place."], "notes_on_the_results": {"notes": ["Relaxed ThOTe: space group P4/nmm, 6 atoms in the primitive cell, 21.24 Å³ per atom, 9.79 g/cm³", "Neighbours: Th has 4 O at 2.42 Å and 5 Te (4 at 3.27 and 1 at 3.49 Å) [1 more Te at 4.03 Å]. O has 4 Th at 2.42 Å. Te has 5 Th (4 at 3.27 and 1 at 3.49 Å). The shortest Th–Th distance is 3.87 Å.", "DFT ends in this structure both from the starting structure and from a learned potential's guess.", "Formation energy: −2.720 eV per atom, from fcc Th (space group Fm-3m), O₂ molecules and trigonal Te (space group P3_121).", "Magnetism: no moments survive from a start with parallel spins.", "Band gap (vdW-DF-cx): 0.11 eV, direct, at Γ. Spin–orbit coupling, which is left out, may narrow or close this gap. In our tests on 257 tellurides, pooled over methods from PBE and r²SCAN to hybrids and G₀W₀, it took 0.2 eV off the gap in the median, and up to 0.6."]}, "run_times": {"this_calculation": ["VASP, vdW-DF-cx single point, 5 runs (6 atoms): from 40 s (150 k-points) to 56 s (75 k-points, spin-polarised, light settings) on 16 vCPUs, summing to 4.0 min.", "The learned potential PET-OMat, finite-difference Hessian to precondition DFT's relaxation, 3 runs (6 atoms): 7 to 8 s each on 4 vCPUs (Intel Xeon), summing to 22 s.", "VASP, vdW-DF-cx relaxation, 3 runs (6 atoms): from 64 s (75 k-points, 3 steps) to 4.7 min (64 k-points, 12 steps) on 16 vCPUs, summing to 7.8 min.", "VASP, vdW-DF-cx single point with band energies (6 atoms, 150 k-points, bands at 111 k-points): 75 s on 16 vCPUs (AMD EPYC).", "Together these used 3.5 vCPU-hours."]}}